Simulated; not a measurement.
{"formula": "Cu2Au6Ge", "space_group": "C2/m", "property": "electric field gradients and quadrupole couplings", "method": {"name": "r²SCAN", "program": "dft", "known_error": "These runs use's own PAW data, which differ from the ground state's."}, "notes": ["The gradients are for atoms at rest. Vzz is the tensor's principal value of largest size. A coupling is the size of eQVzz/h, for the isotope's tabulated quadrupole moment Q (Stone, IAEA, INDC(NDS)-0833, 2021). A site's number counts its element's sites in the structure's order.", "Spin–orbit coupling is left out, which can move the gradients at and beside Au. In our tests it moved some heavy elements' by next to nothing, and Bi's in Bi₂Se₃ by over half."], "caution": "Some of these results are doubtful; see the notes after them.", "values": {"sites": {"Cu": {"Vzz_1e21_V_per_m2": -0.67, "asymmetry": 0.27, "isotope": "63Cu", "quadrupole_coupling_size_MHz": 3.54, "highest_NQR_line_MHz": 1.79}, "Au1": {"Vzz_1e21_V_per_m2": 6.0, "asymmetry": 0.17, "Vzz_axis": "towards a neighbouring Ge", "isotope": "197Au", "quadrupole_coupling_size_MHz": 79.4, "highest_NQR_line_MHz": 39.9}, "Au2": {"Vzz_1e21_V_per_m2": 2.75, "asymmetry": 0.73, "Vzz_axis": "at 23° to its shortest bond (to Cu)", "isotope": "197Au", "quadrupole_coupling_size_MHz": 36.4, "highest_NQR_line_MHz": 19.7}, "Au3": {"Vzz_1e21_V_per_m2": 11.0, "asymmetry": 0.44, "Vzz_axis": "at 50° to its shortest bond (to Ge)", "isotope": "197Au", "quadrupole_coupling_size_MHz": 146, "highest_NQR_line_MHz": 75.3}, "Ge": {"Vzz_1e21_V_per_m2": 4.49, "asymmetry": 0.4, "isotope": "73Ge", "quadrupole_coupling_size_MHz": 21.3, "highest_NQR_line_MHz": 3.5}}}, "structure": {"cell": {"a": 8.79, "b": 4.136, "c": 8.35, "beta": 105.27}, "sites": [["Cu", "4i", 0.3227, 0, 0.7656], ["Au", "4i", 0.002, 0, 0.3209], ["Au", "4i", 0.3331, 0, 0.443], ["Au", "4i", 0.3387, 0, 0.1007], ["Ge", "2a", 0, 0, 0]], "relaxed_in": "r²SCAN", "starting_structure": "a calculated one from the Alexandria database"}, "ground_state": {"method": "r²SCAN", "program": "dft", "energy_above_hull_meV_per_atom": 77, "magnetic_order": "none"}, "notes_on_the_results": {"notes": ["By Löwdin's projections in the DFT code, Au1's d orbitals hold 9.73 electrons, and dxy + dx²−y² − (dxz + dyz)/2 − dz² is +0.04, with z along the axis of Vzz; Au2's d orbitals hold 9.77 electrons, and dxy + dx²−y² − (dxz + dyz)/2 − dz² is 0.00, with z along the axis of Vzz; Au3's d orbitals hold 9.70 electrons, and dxy + dx²−y² − (dxz + dyz)/2 − dz² is +0.01, with z along the axis of Vzz. These counts move charge from anions to cations, so they compare only between sites with like neighbours, and to about 0.03 electron. A positive imbalance makes Vzz more positive, but uneven p orbitals, which aren't counted, often outweigh it.", "The gradient at Au1, Au2 and Au3 is less sure than the known error says. Those of linear gold(I) were 11 to 38% too small, and those of square-planar gold(III) up to 1.9 mm/s off, most of all where the measured one is near zero.", "At Cu and Ge, a coarser mesh of k-points may change the gradient by up to a quarter, or by 0.04 × 10²¹ V/m² where it is small."]}, "run_times": {"this_property": ["r²SCAN single point with electric field gradients (9 atoms, 2,800 k-points): 86 s on 16 vCPUs (Intel Xeon).", "r²SCAN single point with electric field gradients on a coarser k-mesh as a check (9 atoms, 1,296 k-points): 91 s on 4 vCPUs (Intel Xeon).", "r²SCAN single point (9 atoms, 576 k-points): 29 s on 16 vCPUs (Intel Xeon).", "Together these used 37 vCPU-minutes."]}}